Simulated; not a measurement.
{"formula": "La5Ge4", "space_group": "Pnma", "property": "plasma frequency and Fermi velocity", "method": {"name": "r²SCAN", "program": "Our DFT code and BoltzTraP2 26.3.1", "known_error": "In our tests on 28 metals, its plasma frequencies missed the measured ones by 13% in the median and were mostly too high, most of all in the magnets Fe and FeSn, at 1.7 and 2.6 times the measured."}, "notes": ["BoltzTraP2 interpolated the bands from 661 irreducible k-points. The sums over the Fermi surface are at 300 K, without spin–orbit coupling. The plasma frequency is Drude's, unscreened. All electrons are taken to have one mean free path λ, which isn't calculated. Correlations that make electrons heavier are left out.", "These are the figures of the magnetic order that is given, and can change much with that order.", "The remaining notes are on the crystal's structure and ground state.", "r²SCAN can give a metal moments that are too large, or that the real one lacks, and can choose the wrong order."], "caution": "Some of these results are doubtful; see the notes after them.", "structure": {"cell": {"a": 8.146, "b": 15.552, "c": 8.233}, "sites": [["La", "4c", 0.2247, 0.25, 0.0023], ["La", "8d", 0.0385, 0.1043, 0.6767], ["La", "8d", 0.1075, 0.612, 0.839], ["Ge", "4c", 0.1025, 0.25, 0.3925], ["Ge", "4c", 0.3325, 0.25, 0.6263], ["Ge", "8d", 0.2316, 0.0468, 0.0247]], "relaxed_in": "r²SCAN", "starting_structure": "a measured one from the Crystallography Open Database"}, "values": {"plasma_frequency_eV": 0.78, "rms_fermi_velocity_1e5_m_per_s": 1.57, "resistivity_times_mean_free_path_1e-16_ohm_m2": 148, "lowest_plasma_frequency_eV": 0.58, "highest_plasma_frequency_eV": 0.87, "resistivity_times_mean_free_path_along_best_axis_1e-16_ohm_m2": 127, "resistivity_times_mean_free_path_along_worst_axis_1e-16_ohm_m2": 217, "spin_polarisation_of_current_percent": 54}, "ground_state": {"method": "r²SCAN", "program": "our DFT code", "energy_above_hull_meV_per_atom": 13, "magnetic_order": "ferromagnetic", "kind_of_order_is_decided_in_this_method": false}, "notes_on_the_results": {"notes": ["The plasma frequency is 0.87 eV along a, 0.85 along c and 0.58 along b, with a root mean square of 0.78.", "The resistivity times λ is 127 × 10⁻¹⁶ Ω m² along a, 128 along c and 217 along b, with a harmonic mean of 148.", "The mean plasma frequency is 0.68 eV for the majority spin and 0.38 eV for the minority spin, which add in squares. In these sums the two spins have 0.15 and 0.13 states per eV and atom, with root-mean-square velocities of 1.88 and 1.11 × 10⁵ m/s. With one relaxation time, the current's spin polarisation is 54%, in favour of the majority spin.", "In this method it has few carriers, whose number rests on a slight overlap of the bands, so these figures are only rough.", "The remaining notes are on the crystal's structure and ground state.", "An estimate puts this formula's other structure higher. It rests on a stored DFT result in VASP's r²SCAN, shifted by a fit to the scale of our DFT code's r²SCAN. Only the shift depends on a structure that a learned potential relaxed.", "The magnetic order is undecided, since a rougher run with opposed spins, which are slight within the atomic spheres, ended near or below parallel spins and wasn't followed up."]}, "run_times": {"this_property": ["Our DFT code, r²SCAN single point with band energies, 10 runs (36 atoms, 100 k-points, spin-polarised): from 2.5 min (bands at 50 k-points) to 8.0 min (bands at 320 k-points) on 16 vCPUs (AMD EPYC), summing to 58 min.", "BoltzTraP2, band interpolation and Boltzmann transport, 5 runs (36 atoms, 30 bands): from 3 s (22 irreducible k-points) to 8 s (661 irreducible k-points) on 4 vCPUs (AMD EPYC), summing to 23 s.", "Together these used 15 vCPU-hours."]}}